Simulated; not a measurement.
{"formula": "La2Pt4InGe3", "space_group": "P-4m2", "property": "optical response and colour of a metal", "method": {"name": "r²SCAN", "program": "dft", "known_error": "In our tests on 21 metals, its reflectance near 633 nm missed the measured one by 4 percentage points in the median, but by 19 to 28 in copper, TiN and AuAl₂, and in an earlier test by 38 in VN."}, "notes": ["The spectrum is that of independent particles, without local fields or spin–orbit coupling. The free electrons' damping isn't calculated, but taken as 0.1 eV. The transitions between bands are smeared by 0.1 eV, and their lifetimes, which would smooth peaks and dips, are left out.", "A reflectance is a flat surface's at normal incidence, and the colour is that of its mirror reflection in daylight. They and ε are means over polarisations. The film is free-standing and has that mean ε, and the sunlight is AM1.5G. The sphere is far smaller than the wavelength, and a value for a range is a mean over photon energy. The dip is the lowest clear local minimum from 390 to 750 nm, and its place is only rough.", "r²SCAN misplaces the f levels of La, so the transitions from or to them are unreliable.", "The lowest plasmon is taken as the first energy at which ε₁ rises through zero with an ε₂ under 2, or under 5 if that zero is sharp. The strongest peak of energy loss can lie far higher. Over 8 eV ε₁ often grazes zero, so the plasmon can be many eV wide, and another zero could have counted. Its energy hasn't been tested against measurement."], "structure": {"cell": {"a": 4.404, "c": 10.433}, "sites": [["La", "2g", 0, 0.5, 0.2435], ["Pt", "1a", 0, 0, 0], ["Pt", "1b", 0.5, 0.5, 0], ["Pt", "2g", 0, 0.5, 0.6417], ["In", "1c", 0.5, 0.5, 0.5], ["Ge", "1d", 0, 0, 0.5], ["Ge", "2g", 0, 0.5, 0.8771]], "relaxed_in": "r²SCAN", "starting_structure": "a calculated one from the Alexandria database"}, "values": {"unscreened_plasma_energy_of_free_electrons_eV": 4.3, "least_unscreened_plasma_energy_over_polarisations_eV": 2.81, "polarisation_of_plasmon_and_onset": "across c", "lowest_plasmon_eV": 13.65, "interband_onset_eV": null, "reflectance_percent": {"450 nm": 40, "550 nm": 46, "633 nm": 48, "650 nm": 50}, "permittivity_at_633_nm": {"ε1": -1.3, "ε2": 11}, "dip_in_reflectance": {"wavelength_nm": 580, "reflectance_percent": 44}, "interband_ε2": {"0.5 eV": 77, "0.75 eV": 46, "1 eV": 27, "1.25 eV": 17, "1.5 eV": 16, "2 eV": 11, "3 eV": 8.6, "5 eV": 8.7}, "plasmonic_quality_−ε1/ε2_at_633_nm": 0.11, "colour_CIELAB": {"L*": 74, "a*": -4, "b*": 6, "C*": 7}, "sunlight_absorbed_by_an_opaque_piece_percent": 43, "daylight_through_a_10_nm_film_percent": 34, "width_of_hyperbolic_range_eV": 0.0, "absorption_of_a_small_sphere_in_water_um2_per_um3": {"400 to 700 nm": 22, "700 to 1350 nm": 7.3}, "mean_interband_ε2_from_800_to_2500_nm": 33}, "ground_state": {"method": "r²SCAN", "program": "dft", "energy_above_hull_meV_per_atom": 25, "magnetic_order": "none"}, "notes_on_the_results": {"notes": ["The free electrons' plasma energy is 4.30 eV (4.9 across c and 2.8 along c). The plasmon is given for light polarised across c, where the crystal conducts best. That polarisation's ε₁ first rises through zero at 1.94 eV, but with an ε₂ of 13 that is too damped to count as a plasmon. The lowest zero that is sharp, or has little loss, is the plasmon at 13.65 eV.", "For light polarised across c, the ε₂ of the transitions between bands is already over 1 at 0.3 eV, the lowest energy that is looked at, so no onset is given. A clear window, in which it stays under 1 just above the plasmon, is looked for only where the plasmon lies under 5 eV.", "At 633 nm, by axis, ε is 0.27 + 13i across c and −4.4 + 8.9i along c. Depending on the polarisation, it reflects 46% across c and 53% along c, a contrast of 8 points by the unrounded values.", "The absorption of a small sphere of it in water has no strong, clear peak between 0.5 and 5 eV, but rises to 48 μm² per μm³ by 5 eV. The sphere's plasmon needs ε₁ near −3.5 and a small ε₂.", "From 5.27 eV to 6.16 eV, ε₁ is negative for one polarisation and positive for another, and that is the widest of several such stretches. But to count as hyperbolic it has to be larger in size than ε₂ in both, and no such range is 0.05 eV wide. Within that stretch it comes nearest at 5.76 eV, where ε is 1.8 + 8.4i across c and −1.8 + 8.6i along c."]}, "run_times": {"this_property": ["r²SCAN single point with independent-particle optics (10 atoms, 294 k-points, 147-point k-mesh for the optics, 181 bands, k·p interpolation between the k-points): 2.1 min on 4 vCPUs (AMD EPYC)."]}}